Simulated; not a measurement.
{"formula": "SrCa3Sn4O12", "space_group": "Pm", "property": "piezoelectric response", "method": {"name": "r²SCAN, from the Berry phases and stresses of strained cells, the Born charges and the vibrations at Γ, at 0 K", "program": "dft", "known_error": "In our tests of r²SCAN on three crystals like wurtzite, d₃₃ was 2 to 20% from the measured one, and a soft crystal's coefficients, or those whose electrons' and atoms' parts largely cancel, can be much further off."}, "notes": ["The coefficients are the independent ones of one domain, in Voigt's notation, with x along a and y in the plane of a and b. e is for a held strain, and d for a free crystal. Both change sign in the inverted crystal.", "The values leave out spin–orbit coupling.", "The remaining notes are on the crystal's structure and ground state.", "The gap in r²SCAN is typically 20 to 30% too narrow, by our tests."], "structure": {"cell": {"a": 5.567, "b": 7.949, "c": 5.7, "beta": 90.04}, "sites": [["Sr", "1a", -0.0007, 0, 0.0026], ["Ca", "1a", 0.474, 0, 0.4919], ["Ca", "1b", 0.5001, 0.5, 0.5897], ["Ca", "1b", 0.9777, 0.5, 0.0977], ["Sn", "2c", 0.4888, 0.2528, 0.0423], ["Sn", "2c", 0.9898, 0.252, 0.5448], ["O", "1a", 0.5668, 0, 0.0809], ["O", "1a", 0.8897, 0, 0.561], ["O", "1b", 0.0889, 0.5, 0.5109], ["O", "1b", 0.3877, 0.5, 1.0008], ["O", "2c", 0.1962, 0.2086, 0.2527], ["O", "2c", 0.2927, 0.1997, 0.7427], ["O", "2c", 0.6938, 0.305, 0.3367], ["O", "2c", 0.7903, 0.3024, 0.8414]], "relaxed_in": "r²SCAN", "starting_structure": "a calculated one from the Materials Project"}, "values": {"largest_longitudinal_e_C_per_m2": 0.19, "largest_longitudinal_d_pC_per_N": 1.0, "largest_shear_d_pC_per_N": 2.2, "size_of_hydrostatic_d_pC_per_N": 0.2, "largest_longitudinal_g_mV_m_per_N": 7.3, "largest_thickness_coupling_k2_percent": 0.1, "largest_shear_thickness_coupling_k2_percent": 0.2, "largest_clamped_film_e31f_C_per_m2": 0.16, "largest_harvesting_figure_GPa": 0.17, "e_C_per_m2": {"e11": -0.12, "e12": 0.07, "e13": -0.02, "e15": -0.1, "e24": -0.09, "e26": -0.16, "e31": -0.02, "e32": 0.0, "e33": -0.05, "e35": -0.03}, "d_pC_per_N": {"d11": -0.7, "d12": 0.5, "d13": 0.0, "d15": -1.1, "d24": -0.9, "d26": -2.0, "d31": 0.0, "d32": 0.1, "d33": -0.2, "d35": -0.3}, "elastic_constants_GPa": {"C11": 265, "C12": 104, "C13": 119, "C22": 283, "C23": 102, "C33": 289, "C44": 98.1, "C55": 88.9, "C66": 81.9, "C15": -4.0, "C25": -0.3, "C35": -1.5, "C46": 0.6}}, "ground_state": {"method": "r²SCAN", "program": "dft", "energy_above_hull_meV_per_atom": 8, "magnetic_order": "none"}, "notes_on_the_results": {"notes": ["The longitudinal e is largest in size along (x, y, z) = (0.77, 0.45, 0.45), at −0.19 C/m². Of that, 0.00 comes from the electrons with the atoms held, and −0.19 from the atoms' shifts, to which the vibration at 184 cm⁻¹ (56% Ca, 27% O and 11% Sn, by kinetic energy) gives −0.23.", "A plate's most nearly longitudinal thickness vibration has a coupling k² of up to 0.1%, with the plate's normal along (x, y, z) = (0.89, 0.00, 0.45). Along it, the static permittivity with the cell held is 15.0, and the stiffness against stretching is 270 GPa. A shear thickness vibration's k² is up to 0.2%, with the normal along b. Its motion is along (x, y, z) = (1.00, 0.00, −0.04), with an e of 0.16 C/m² in size and a stiffness at zero field of 81.9 GPa. The static permittivity along that normal is 19.8.", "In a film that its substrate holds in the plane, the transverse coefficient e₃₁,f, which is the charge on its faces for a stretch in the plane, is up to 0.16 C/m² in size, with the film's normal along (x, y, z) = (0.66, 0.66, 0.35). With that normal, e₃₁,f is +0.16 C/m² for a stretch along (x, y, z) = (−0.63, 0.74, −0.21), against +0.09 for one across that. Of the +0.16, −0.02 comes from the electrons with the atoms held, and +0.18 from the atoms' shifts, to which the vibration at 115 cm⁻¹ (58% Sn and 35% O, by kinetic energy) gives +0.16. The harvesting figure e₃₁,f²/ε is up to 0.17 GPa, with the normal along (x, y, z) = (0.76, 0.57, 0.31), where the film's relative permittivity is 16.5.", "In size, the largest longitudinal d is 1.0 pC/N, along (x, y, z) = (0.78, 0.49, 0.39). The largest voltage coefficient g of a plate with electrodes on its faces, which is d over the free crystal's permittivity, both along its normal, is 7.3 mV m/N, along (x, y, z) = (0.91, 0.00, 0.42). The largest shear coefficient of any cut is 2.2 pC/N in size, with the field along b, and the shear in a plane that contains the field. The hydrostatic coefficient, which is the polarisation that an equal pressure on all sides gives, is 0.2 pC/N in size."]}, "run_times": {"this_property": ["r²SCAN DFPT Γ-point phonons, permittivity and Born charges with their ground state (20 atoms, 36 k-points, further k-points of its own for the field's response): 70 s on 16 vCPUs (Intel Xeon).", "r²SCAN single point with Berry-phase polarisation, 5 runs (20 atoms, 100 k-points): 36 to 39 s each on 4 vCPUs (Intel Xeon), summing to 3.0 min.", "r²SCAN single point with Berry-phase polarisation, 4 runs (20 atoms, 100 k-points): 12 to 17 s each on 16 vCPUs, summing to 56 s.", "Together these used 46 vCPU-minutes."]}}